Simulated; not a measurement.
{"formula": "NaTl3In2Br6", "space_group": "C2/m", "property": "refractive index and optical absorption", "method": {"name": "r²SCAN+rVV10 by independent particles, moved to HSE06's gap, without excitons, local fields, phonons or spin–orbit coupling", "program": "dft", "known_error": "In our tests on 54 crystals with direct gaps over 1.2 eV, it missed the refractive index measured below the gap by 3% on average, while Abbe numbers were about a quarter too high, and absorption near the edge was often only half the measured."}, "notes": ["If p, d or f levels of Tl form a band edge, spin–orbit coupling mixes them, which can shrink the spread between polarisations.", "The onsets share the error of HSE06's gap. In our tests on 150 semiconductors to which it gave 1 to 4 eV, HSE06 missed the measured gap by 0.3 eV on average, and was up to about 1 eV too narrow in ionic ones.", "In our tests on five halides of Tl or Pb, HSE06's gap with the coupling was 0.4 to 1.0 eV narrower than the measured one.", "Coordinates of k are in the reciprocal axes of the conventional cell.", "The remaining notes are on the crystal's structure and ground state.", "Without spin–orbit coupling, the gap in r²SCAN+rVV10 of a halide of Tl or Pb is typically about 10% too narrow.", "With spin–orbit coupling a gap in r²SCAN+rVV10 is usually too narrow, so it needn't be nearer the real one than the gap without."], "caution": "Some of these results are doubtful; see the notes after them.", "structure": {"cell": {"a": 8.092, "b": 13.352, "c": 7.868, "beta": 108.26}, "sites": [["Na", "2a", 0, 0, 0], ["Tl", "2d", 0, 0.5, 0.5], ["Tl", "4h", 0, 0.1773, 0.5], ["In", "4g", 0, 0.3382, 0], ["Br", "4i", 0.2204, 0, 0.7409], ["Br", "8j", 0.2254, 0.1556, 0.2236]], "relaxed_in": "r²SCAN+rVV10", "starting_structure": "a calculated one from the Alexandria database"}, "values": {"refractive_index_at_long_wavelengths": 2.24, "electronic_permittivity": 5.01, "refractive_index_at_589_nm": 2.42, "refractive_index_at_589_nm_by_polarisation": {"perpendicular to the ab plane": 2.42, "along b": 2.42, "along a": 2.43}, "birefringence_at_long_wavelengths": 0.024, "birefringence_at_589_nm": 0.014, "abbe_number": null, "onset_of_direct_absorption_at_1_per_μm_eV": 2.49, "onset_above_band_gap_eV": 0.08, "onset_of_direct_absorption_at_10_per_μm_eV": 3.13, "direct_absorption_at_589_nm_per_μm": 0, "efficiency_of_an_ideal_solar_cell_0.5_μm_thick_by_direct_absorption_percent": 12.0}, "ground_state": {"method": "r²SCAN+rVV10", "program": "dft", "energy_above_hull_meV_per_atom": 47, "magnetic_order": "none"}, "notes_on_the_results": {"notes": ["Every transition is moved up by 0.42 eV, which makes the least direct gap 2.45 eV, as in HSE06. The band gap in HSE06 is 2.41 eV, and without phonons nothing is absorbed between the two.", "The transition across r²SCAN+rVV10's least direct gap, at the zone-boundary point k = (0.5, 0.5, −0.5), is allowed: its Kane energy 2|p|²/m is 1.44 eV, as a mean over polarisations.", "Some polarisation reaches 1 per μm at 2.46 eV, and at 2.70 eV all of them do, a spread of 0.24 eV. The first polarisation lies along b and the last nearly perpendicular to the bc plane, 90° apart.", "Up to 9 eV, the mean ε₂, smoothed by 0.1 eV, has peaks of 3.4 at 3.7 eV and 9.5 at 5.4 eV.", "The mean index rises by 0.2316 from 656 to 486 nm, for an Abbe number of 6.2, which doesn't count, since the crystal absorbs at or near those wavelengths.", "Sunlight (AM1.5G) offers 7.3 mA/cm² above the band gap of 2.41 eV, of which a film 500 nm thick on a mirror, with no reflection at its front, absorbs 6.2. With only the radiative loss of a perfect absorber with that gap, a film's efficiency would be 12.0%.", "Spin–orbit coupling, which is left out, narrows the least direct gap by 0.13 eV, and may move the onsets by as much."]}, "run_times": {"this_property": ["HSE06 single point with band energies (12 atoms, 3×3×3 k-mesh, bands at 7 k-points): 34 s on 16 vCPUs (Intel Xeon).", "r²SCAN+rVV10 single point with independent-particle optics (12 atoms, 45 k-points, 128 bands, k·p interpolation between the k-points): 93 s on 4 vCPUs (Intel Xeon).", "r²SCAN+rVV10 single point with independent-particle optics (12 atoms, 45 k-points, 1 k-point for the optics, 25 empty bands): 40 s on 4 vCPUs (Intel Xeon).", "Together these used 18 vCPU-minutes."]}}